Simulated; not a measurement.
{"formula": "Zn3In5", "space_group": "Cmmm", "property": "orbital make-up of the electronic states", "method": {"name": "r²SCAN, with Löwdin's projections of the states", "program": "our DFT code", "known_error": "In our tests on 61 crystals, our DFT code and VASP agreed within 0.05 eV on a centre and 1 point on a share nine times in ten, but another choice of orbitals often changes a share by 10 to 60% of itself, and typically moves a centre by 0.1 eV, or by 0.3 for an early metal's d and 0.7 for a metal's p."}, "notes": ["Our DFT code projects the states on free atoms' orbitals, made orthogonal by Löwdin's method, and our own script averages over energy, so counts and shares are approximate.", "A shell's centre is the mean energy of the middle 80% of its filled states, over all its element's atoms, and its marks are the means around their 10% and 90% points. Its count includes its share of the bonds, so a formally empty shell has one too.", "In our tests against measurement (in arXiv:1505.05245 and arXiv:2007.11150), r²SCAN put the d states of Zn and Cd 1.6 to 3.2 eV too high.", "Energies are from the Fermi level, and states are counted down to −17 eV. A shell may have gaps between its marks, so its centre is a mean and needn't be a level. Weight in a distant band can pull a mark far out, and the centre too.", "Densities of states are of both spins, and are converged to about 5%, except beside narrow peaks and in dips. Those at the Fermi level are averaged over about 0.1 eV, so beside a steep edge they take in its tail.", "The rest of the states lies in shells that aren't named, such as most elements' outer s, or in no orbital, as between the atoms. Most metals' empty p shells aren't projected on, so their neighbours' counts and shares take in part of that weight.", "These states are calculated without spin–orbit coupling, which would split In 5p."], "caution": "The crystal's structure or ground state is in some doubt; see the notes after the results.", "values": {"filled_shells": {"Zn 3d": {"electrons_per_atom": 10.0, "centre_eV": -7.6, "lower_mark_eV": -7.9, "upper_mark_eV": -7.4}, "In 5s": {"electrons_per_atom": 1.3, "centre_eV": -5.01, "lower_mark_eV": -8.9, "upper_mark_eV": -1.2}, "In 5p": {"electrons_per_atom": 2.2, "centre_eV": -3.72, "lower_mark_eV": -8.0, "upper_mark_eV": -0.6}}, "states_at_the_fermi_level_per_eV_per_atom": 0.37, "mean_states_per_eV_per_atom_in_ranges_from_the_fermi_level": {"−1.5 to 0 eV": 0.37, "−0.3 to 0 eV": 0.38, "0 to 0.3 eV": 0.37, "0 to 1.5 eV": 0.4}, "shares_at_the_fermi_level_percent": {"In 5p": 59, "In 5s": 18, "Zn 3d": 1, "the rest": 22}, "states_at_the_fermi_level_per_eV_per_atom_of_its_element": {"Zn 3d": 0.008, "In 5s": 0.11, "In 5p": 0.35}}, "structure": {"cell": {"a": 8.484, "b": 9.785, "c": 4.227}, "sites": [["Zn", "2a", 0, 0, 0], ["Zn", "4j", 0, 0.2147, 0.5], ["In", "2b", 0.5, 0, 0], ["In", "4e", 0.25, 0.25, 0], ["In", "4h", 0.2394, 0, 0.5]], "relaxed_in": "r²SCAN", "starting_structure": "a calculated one from the Alexandria database"}, "ground_state": {"method": "r²SCAN", "program": "our DFT code", "energy_above_hull_meV_per_atom": 130, "magnetic_order": "none"}, "notes_on_the_results": {"notes": ["Within 1.5 eV of the Fermi level the density of states, per eV and atom and averaged over about 0.1 eV, is highest (0.43) at +1.15 eV. Within 1.5 eV of the Fermi level it is lowest (0.35) at −0.50 eV.", "The remaining notes are on the crystal's structure and ground state.", "The crystal's relaxation moved far from the starting structure."]}, "run_times": {"this_property": ["Our DFT code, r²SCAN single point with density of states (8 atoms, 324 k-points, 1,600-point k-mesh for the density of states): 36 s on 16 vCPUs (Intel Xeon)."]}}